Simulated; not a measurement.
{"formula": "Ag2Zr(SeO3)2F2", "space_group": "Cmce", "property": "surface energy and band edges", "of": {"face": "(1 3 1)", "terminations": ["F, with SeO2 at 0.65 Å, Zr (out of ZrF) at 0.83 Å and Ag3O2F at 1.10 Å beneath it as cut", "F (out of ZrF), with F at 0.48 Å and SeO2 at 1.13 Å beneath it as cut"]}, "method": {"name": "r²SCAN on a slab", "program": "dft"}, "notes": ["The cut isn't flat, but goes round some atoms.", "The cut breaks 4.8 Ag–O (2.35 to 2.51 Å), 2.4 Zr–F (2.18 to 2.20 Å) and 2.4 Zr–O (2.14 to 2.15 Å) bonds per nm², besides 1.2 Ag–O (2.80 Å) contacts, for the two new faces together.", "The slab's two sides differ, so its energy and stress are their means, and any pair of numbers is in the order of the terminations.", "The slab is bare and stoichiometric. A learned potential (PET-OMat) chose its cut.", "The remaining notes are on the crystal's structure and ground state.", "r²SCAN puts Cu's and Ag's filled d levels too high, so such a compound's gap is typically 0.8 to 1.5 eV too narrow, and can close."], "caution": "Some of these results are doubtful; see the notes after them.", "structure": {"cell": {"a": 7.404, "b": 31.432, "c": 6.29}, "sites": [["Ag", "8d", 0.2204, 0, 0], ["Ag", "8e", 0.25, 0.2328, 0.25], ["Zr", "8e", 0.25, 0.1193, 0.25], ["Se", "8f", 0, 0.0756, 0.6623], ["Se", "8f", 0, 0.182, 0.8721], ["O", "8f", 0, 0.0243, 0.7364], ["O", "8f", 0, 0.2353, 0.9161], ["O", "16g", 0.183, 0.0741, 0.491], ["O", "16g", 0.1823, 0.1685, 0.0259], ["F", "8f", 0, 0.0933, 0.1215], ["F", "8f", 0, 0.1453, 0.3869]], "relaxed_in": "r²SCAN", "starting_structure": "a measured one from the Crystallography Open Database", "slab": {"atoms": 260, "thickness_A": 21.8, "surface_cell": {"a": 9.72, "b": 17.33, "gamma": 85.9}}}, "values": {"mean_surface_energy_J_per_m2": null, "ionisation_energy_eV": null, "electron_affinity_eV": null}, "ground_state": {"method": "r²SCAN", "program": "dft", "energy_above_hull_meV_per_atom": 0, "magnetic_order": "none"}, "notes_on_the_results": {"notes": ["As cut, the slab has an electric field inside, from a polar cut or from charge that passes between its sides, and it wasn't relaxed. Another termination of this face needn't have one. Such a field tilts a slab's levels, and makes its energy depend on its thickness. So its figures are unreliable, and none is given as a value."], "on_the_method": {"known_error": "None applies, since it gives no value."}}, "run_times": {"this_property": ["The learned potential PET-OMat, first guess at the structure, which DFT may not use (52 atoms): 18 s on 4 vCPUs (AMD EPYC).", "The learned potential PET-OMat, screening and relaxations of candidate slabs, 6 runs: from 10 s (at most 128 atoms) to 25 min (at most 200 atoms, 8 faces) on 16 vCPUs (AMD EPYC), summing to 59 min.", "r²SCAN relaxation in a fixed cell, 6 runs (cell with vacuum): from 16 s (52 atoms, 9 k-points, 7 steps) to 6.5 min (156 atoms, 6 k-points, 8 steps) on 16 vCPUs, summing to 19 min.", "r²SCAN single point, 22 runs: from 17 s (52 atoms, 36 k-points) to 31 min (156 atoms, 32 k-points, cell with vacuum) on 16 vCPUs, summing to 2.0 h.", "r²SCAN single point (52 atoms, 4 k-points, cell with vacuum): 50 s on 4 vCPUs (Intel Xeon).", "r²SCAN single point, 2 runs (260 atoms, 24 k-points, cell with vacuum): 39 to 43 min each on 32 vCPUs (Intel Xeon).", "r²SCAN single point with band energies, 3 runs (cell with vacuum): from 59 s (104 atoms, 12 k-points, bands at 16 k-points) to 18 min (260 atoms, 6 k-points, bands at 14 k-points) on 16 vCPUs, summing to 30 min.", "r²SCAN single point with band energies (52 atoms, 12 k-points, bands at 1 k-point): 43 s on 4 vCPUs (Intel Xeon).", "HSE06 single point (52 atoms, 12 k-points): 47 s on 32 vCPUs (Intel Xeon).", "HSE06 single point, 3 runs (cell with vacuum): from 96 s (52 atoms, 4 k-points) to 12 min (156 atoms, 2 k-points) on 16 vCPUs (Intel Xeon), summing to 25 min.", "Together these used 111 vCPU-hours.", "These runs were for 7 cuts of its faces together."]}}